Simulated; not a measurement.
{"formula": "Eu2H3Cl", "space_group": "P-3m1", "property": "orbital make-up of the electronic states", "method": {"name": "r²SCAN, with Löwdin's projections of the states", "program": "our DFT code", "known_error": "In our tests on 61 crystals, our DFT code and VASP agreed within 0.05 eV on a centre and 1 point on a share nine times in ten, but another choice of orbitals often changes a share by 10 to 60% of itself, and typically moves a centre by 0.1 eV, or by 0.3 for an early metal's d and 0.7 for a metal's p."}, "notes": ["Our DFT code projects the states on free atoms' orbitals, made orthogonal by Löwdin's method, and our own script averages over energy, so counts and shares are approximate.", "A shell's centre is the mean energy of the middle 80% of its filled states, over all its element's atoms, and its marks are the means around their 10% and 90% points. Its count includes its share of the bonds, so a formally empty shell has one too.", "Energies are from the valence-band top, and states are counted down to −12 eV, or −17 for Eu 5d and Cl 3p. A shell may have gaps between its marks, so its centre is a mean and needn't be a level. Weight in a distant band can pull a mark far out, and the centre too.", "The shares of the highest filled and the lowest empty state are means over any states that are degenerate with them. Those within 0.3 eV can differ, since a flatter band nearby can outweigh that state.", "The rest of the states lies in shells that aren't named, such as most elements' outer s, or in no orbital, as between the atoms. Most metals' empty p shells aren't projected on, so their neighbours' counts and shares take in part of that weight.", "The d shell of Eu is wide enough to take in part of the neighbours' states, so its weight in the filled states can be too high.", "These states are calculated without spin–orbit coupling, which would split Eu 4f.", "The remaining notes are on the crystal's structure and ground state.", "r²SCAN can make the volume of a compound of divalent Eu 5% too small.", "r²SCAN puts europium's filled 4f states too high, so the real gap may be much wider than r²SCAN's.", "r²SCAN can choose the wrong magnetic order, or give one to a crystal that really has none."], "caution": "The crystal's structure or ground state is in some doubt; see the notes after the results.", "structure": {"cell": {"a": 4.021, "c": 6.755}, "sites": [["Eu", "2d", "1/3", "2/3", 0.2007], ["H", "1a", 0, 0, 0], ["H", "2d", "1/3", "2/3", 0.8457], ["Cl", "1b", 0, 0, 0.5]], "relaxed_in": "r²SCAN", "starting_structure": "a calculated one from the Materials Project"}, "values": {"filled_shells": {"Eu 5d": {"electrons_per_atom": 1.3, "centre_eV": -5.23, "lower_mark_eV": -7.4, "upper_mark_eV": -2.5}, "Eu 4f": {"electrons_per_atom": 6.9, "centre_eV": -0.9, "lower_mark_eV": -1.0, "upper_mark_eV": -0.8}, "H 1s": {"electrons_per_atom": 1.1, "centre_eV": -5.01, "lower_mark_eV": -6.3, "upper_mark_eV": -3.7}, "Cl 3p": {"electrons_per_atom": 5.3, "centre_eV": -7.17, "lower_mark_eV": -7.7, "upper_mark_eV": -6.3}}, "shares_within_0.3_eV_of_the_valence_band_top_percent": {"Eu 4f": 63, "H 1s": 21, "Eu 5d": 12, "the rest": 4}, "shares_within_0.3_eV_of_the_conduction_band_bottom_percent": {"Eu 5d": 76, "Eu 4f": 11, "Cl 3p": 1, "the rest": 12}, "shares_of_the_highest_filled_state_percent": {"Eu 4f": 60, "H 1s": 36, "Eu 5d": 1, "Cl 3p": 1, "the rest": 2}, "shares_of_the_lowest_empty_state_percent": {"Eu 5d": 75, "Eu 4f": 16, "the rest": 9}, "other_spins_edge_below_the_valence_band_top_eV": 2.14, "other_spins_edge_above_the_conduction_band_bottom_eV": 0.36, "top_and_bottom_have_opposite_spins": false}, "ground_state": {"method": "r²SCAN", "program": "our DFT code", "energy_above_hull_meV_per_atom": 10, "magnetic_order": "ferromagnetic", "kind_of_order_is_decided_in_this_method": false}, "notes_on_the_results": {"notes": ["The remaining notes are on the crystal's structure and ground state.", "The magnetic order is undecided, since the lowest states are too close to rank with confidence.", "The gap depends on the order: in r²SCAN and on the same k-points, another state, with opposed spins and no net moment, has a gap that is 0.19 eV wider."]}, "run_times": {"this_property": ["Our DFT code, r²SCAN single point with density of states (6 atoms, 405 k-points, 2,048-point k-mesh for the density of states, spin-polarised): 18 s on 16 vCPUs (AMD EPYC)."]}}